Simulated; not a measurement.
{"formula": "CaFe6Al6", "space_group": "Immm", "property": "relaxed structure and formation energy", "method": {"name": "r²SCAN", "program": "dft", "known_error": "On magnetic metals in our tests, it missed measured formation enthalpies by 0.08 eV per atom and volumes by 2% on average. Its competing phases and elements may have used any of our builds. Put on one zero, their energies agreed within 0.13 meV per atom in nine of ten, but about one magnetic run in fifty ended in another state."}, "notes": ["A learned potential took the relaxation's first steps, and DFT finished it. No distortion of lower symmetry was looked for, except any that an order of spins or orbitals brings, so the crystal may be unstable against one.", "The hull is built from a list of measured and predicted phases of these elements, in the same method. Most of those were relaxed by a learned potential and then loosely by DFT, which in a few left the potential's cell as it was.", "In our tests the cohesive energies of 22 transition metals missed by 0.4 eV per atom on average, and a compound carries its elements' errors in proportion.", "The states at the Fermi level are averaged over about 0.1 eV.", "A label such as Fe1 counts that element's sites, in the structure's order.", "The formation energy is relative to fcc Ca, ferromagnetic bcc Fe and fcc Al.", "Our list of phases has no other structure of this formula, so none was compared.", "r²SCAN puts the magnetic metals Cr, Fe and Co too low in energy beside many of their compounds, so one that has been made can seem unstable, most of all where that element is among its competing phases. In our tests, the formation energies of CoSb, Co₂P, Zr₂Co, HfCo₂, FeGe, FeSi and Cr₃Si lay about 0.1 to 0.2 eV per atom above measured ones, but those of Pt's alloys with Cr or Fe (CrPt₃, FePt, FePt₃ and Fe₃Pt) lay about as far below.", "r²SCAN can give a metal moments that are too large, or that the real one lacks, and can choose the wrong order."], "values": {"formation_energy_eV_per_atom": -0.238, "energy_above_hull_meV_per_atom": 31, "cohesive_energy_eV_per_atom": 4.21, "band_gap_eV": 0.0, "states_at_fermi_level_per_eV_per_atom": 0.45, "unenhanced_sommerfeld_coefficient_mJ_per_K2_per_mol_of_atoms": 1.06, "density_g_per_cm3": 4.83, "volume_Å3_per_atom": 14.21, "magnetic_order": "ferromagnetic", "kind_of_order_is_decided_in_this_method": true, "net_moment_μB_per_formula_unit": 11.84, "dimensions_of_bonding": 3, "is_polar": false, "nearest_neighbours_Å": {"Fe–Fe": 2.49, "Fe–Al": 2.53, "Ca–Al": 2.87}, "neighbours": {"Ca": "8 Al (2 at 2.87, 2 at 2.99 and 4 at 3.00 Å) and 12 Fe (4 at 3.25 and 8 at 3.29 Å)", "Fe1": "4 Fe at 2.49 Å, 6 Al (2 at 2.58, 2 at 2.61 and 2 at 2.67 Å) and 2 Ca at 3.25 Å [distorted icosahedron]", "Fe2": "4 Fe at 2.49 Å, 6 Al (2 at 2.53, 2 at 2.59 and 2 at 2.62 Å) and 2 Ca at 3.29 Å [icosahedron]", "Al1": "6 Fe (4 at 2.59 and 2 at 2.61 Å), 7 Al (1 at 2.85, 2 at 3.01 and 4 at 3.16 Å) and 1 Ca at 2.87 Å", "Al2": "6 Fe (2 at 2.58 and 4 at 2.62 Å), 7 Al (1 at 2.66, 2 at 2.82 and 4 at 3.16 Å) and 1 Ca at 2.99 Å", "Al3": "6 Fe (4 at 2.53 and 2 at 2.67 Å), 4 Al (2 at 2.82 and 2 at 3.01 Å) and 2 Ca at 3.00 Å"}, "lowest_mixture_of_other_formulas": [{"formula": "Fe2Al", "space_group": "P-3m1", "share_of_atoms": 0.577, "formation_energy_eV_per_atom": -0.227, "structure_is_from": "Alexandria"}, {"formula": "CaFe4Al8", "space_group": "I4/mmm", "share_of_atoms": 0.25, "formation_energy_eV_per_atom": -0.301, "structure_is_from": "the Materials Project"}, {"formula": "CaAl2", "space_group": "Fd-3m", "share_of_atoms": 0.173, "formation_energy_eV_per_atom": -0.363, "structure_is_from": "the Materials Project"}], "energy_above_that_mixture_meV_per_atom": 31}, "structure": {"cell": {"a": 4.977, "b": 8.593, "c": 8.639}, "sites": [["Ca", "2a", 0, 0, 0], ["Fe", "4h", 0, 0.2571, 0.5], ["Fe", "8k", 0.25, 0.25, 0.25], ["Al", "4g", 0, 0.3339, 0], ["Al", "4i", 0, 0, 0.3461], ["Al", "4j", 0.5, 0, 0.1931]], "relaxed_in": "r²SCAN", "before_relaxation": {"source": "a calculated one from the Alexandria database", "space_group": "Immm", "cell": {"a": 4.996, "b": 8.513, "c": 8.656}, "sites": [["Ca", "2a", 0, 0, 0], ["Fe", "4h", 0, 0.2565, 0.5], ["Fe", "8k", 0.25, 0.25, 0.25], ["Al", "4g", 0, 0.3318, 0], ["Al", "4i", 0, 0, 0.3452], ["Al", "4j", 0.5, 0, 0.1887]]}}, "notes_on_the_results": {"notes": ["The relaxed crystal is itself among the listed phases, one from Alexandria."]}, "run_times": {"relaxation_and_ground_state": ["The learned potential PET-OMat, first guess at the structure, which DFT may not use (13 atoms): 7 s on 4 vCPUs (Intel Xeon).", "r²SCAN single point, 2 runs (13 atoms): 11 s (256 k-points, light settings) and 13 s (48 k-points, spin-polarised) on 4 vCPUs (AMD EPYC).", "r²SCAN single point, 19 runs (spin-polarised): from 7 s (13 atoms, 256 k-points, light settings) to 28 s (26 atoms, 250 k-points) on 16 vCPUs (AMD EPYC), summing to 4.9 min.", "r²SCAN relaxation, 5 runs (spin-polarised): from 26 s (13 atoms, 256 k-points, 6 steps) to 47 s (26 atoms, 128 k-points, 5 steps) on 16 vCPUs (AMD EPYC), summing to 2.6 min.", "r²SCAN single point with band energies (13 atoms, 500 k-points, bands at 228 k-points, spin-polarised): 25 s on 16 vCPUs (AMD EPYC).", "Together these used 2.2 vCPU-hours."]}}